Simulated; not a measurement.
{"formula": "Mg(CH2N5)2·4H2O", "space_group": "P-1", "property": "orbital make-up of the electronic states", "method": {"name": "r²SCAN+rVV10, with Löwdin's projections of the states", "program": "our DFT code", "known_error": "In our tests on 61 crystals, our DFT code and VASP agreed within 0.05 eV on a centre and 1 point on a share nine times in ten, but another choice of orbitals often changes a share by 10 to 60% of itself, and typically moves a centre by 0.1 eV, or by 0.3 for an early metal's d and 0.7 for a metal's p."}, "notes": ["Our DFT code projects the states on free atoms' orbitals, made orthogonal by Löwdin's method, and our own script averages over energy, so counts and shares are approximate.", "A shell's centre is the mean energy of the middle 80% of its filled states, over all its element's atoms, and its marks are the means around their 10% and 90% points. Its count includes its share of the bonds, so a formally empty shell has one too.", "Energies are from the valence-band top, and states are counted down to −12 eV. A shell may have gaps between its marks, so its centre is a mean and needn't be a level. Weight in a distant band can pull a mark far out, and the centre too.", "The shares of the highest filled and the lowest empty state are means over any states that are degenerate with them. Those within 0.3 eV can differ, since a flatter band nearby can outweigh that state.", "The rest of the states lies in shells that aren't named, such as most elements' outer s, or in no orbital, as between the atoms. Most metals' empty p shells aren't projected on, so their neighbours' counts and shares take in part of that weight.", "The remaining notes are on the crystal's structure and ground state.", "In a crystal of molecules, the gap in r²SCAN+rVV10 was typically 35 to 45% narrower than by G₀W₀ in our tests."], "caution": "Some of these results are doubtful; see the notes after them.", "structure": {"cell": {"a": 5.857, "b": 7.367, "c": 7.061, "alpha": 105.92, "beta": 110.98, "gamma": 107.17}, "sites": [["Mg", "1a", 0, 0, 0], ["C", "2i", 0.0298, 0.4323, 0.6957], ["O", "2i", 0.2834, 0.0297, 0.2959], ["O", "2i", 0.2868, 0.1038, 0.9015], ["N", "2i", 0.0443, 0.3179, 0.1502], ["N", "2i", 0.1549, 0.637, 0.8294], ["N", "2i", 0.1554, 0.3148, 0.6334], ["N", "2i", 0.2361, 0.6481, 0.364], ["N", "2i", 0.2745, 0.4851, 0.2639], ["H", "2i", 0.0365, 0.1971, 0.4763], ["H", "2i", 0.2455, 0.1827, 0.8116], ["H", "2i", 0.2927, 0.9019, 0.3036], ["H", "2i", 0.3446, 0.4039, 0.6594], ["H", "2i", 0.4653, 0.147, 0.4083], ["H", "2i", 0.4851, 0.182, 0.0041]], "relaxed_in": "r²SCAN+rVV10", "starting_structure": "a calculated one from the Materials Cloud three-dimensional crystals database, as copied in the data set Massive Atomic Diversity"}, "values": {"filled_shells": {"C 2p": {"electrons_per_atom": 2.1, "centre_eV": -6.2, "lower_mark_eV": -10.9, "upper_mark_eV": -1.4}, "O 2p": {"electrons_per_atom": 5.1, "centre_eV": -4.34, "lower_mark_eV": -7.9, "upper_mark_eV": -1.8}, "N 2p": {"electrons_per_atom": 3.5, "centre_eV": -4.38, "lower_mark_eV": -9.9, "upper_mark_eV": -0.9}, "H 1s": {"electrons_per_atom": 0.4, "centre_eV": -7.26, "lower_mark_eV": -9.0, "upper_mark_eV": -4.6}}, "shares_within_0.3_eV_of_the_valence_band_top_percent": {"N 2p": 83, "C 2p": 9, "O 2p": 4, "H 1s": 1, "the rest": 3}, "shares_within_0.3_eV_of_the_conduction_band_bottom_percent": {"N 2p": 91, "H 1s": 2, "O 2p": 1, "the rest": 6}, "shares_of_the_highest_filled_state_percent": {"N 2p": 83, "C 2p": 10, "O 2p": 4, "H 1s": 1, "the rest": 2}, "shares_of_the_lowest_empty_state_percent": {"N 2p": 91, "H 1s": 3, "the rest": 6}}, "ground_state": {"method": "r²SCAN+rVV10", "program": "our DFT code", "energy_above_hull_meV_per_atom": 137, "magnetic_order": "none"}, "notes_on_the_results": {"notes": ["What a shell has below the lowest energy that is counted, as in the 2s bands of N, O and F, is left out, so its count can be short. That limit may run through a band here, so the marks and centres of C 2p may depend on it."]}, "run_times": {"this_property": ["Our DFT code, r²SCAN+rVV10 single point with density of states (29 atoms, 100 k-points, 990-point k-mesh for the density of states): 50 s on 16 vCPUs (AMD EPYC)."]}}